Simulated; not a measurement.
{"formula": "Ca2Ni3RhSn4", "space_group": "P-4m2", "property": "Bader charges", "method": {"name": "r²SCAN, with Bader's analysis of the density", "program": "our DFT code", "known_error": "In our tests on over 100 crystals, our DFT code's and VASP's mean charges of an element differed by 0.01 e in the median, and by about 0.3 e at most, in perchlorates, where our DFT code's match a calculation with all the electrons."}, "notes": ["Sites are numbered by element in the order of the structure's list, and are given only where an element's atoms differ by 0.05 e or more.", "A Bader charge is not an oxidation state: in a salt it's usually smaller, and in an alloy it also counts how the atoms share the space.", "Our own script averages the atoms' charges, and gives any maximum of the density on a bond between two like atoms of a non-metal or metalloid to those atoms.", "Electrons between the atoms, as in an electride, count as an atom's unless the density has a maximum there.", "The values leave out spin–orbit coupling."], "caution": "The crystal's structure or ground state is in some doubt; see the notes after the results.", "values": {"mean_charges_e": {"Ca": 1.42, "Ni": -0.59, "Rh": -0.88, "Sn": -0.05}, "charges_of_unlike_sites_e": {"Ni1": -0.34, "Ni2": -0.71}, "mean_basin_volumes_Å3": {"Ca": 14.3, "Ni": 17.8, "Rh": 22.6, "Sn": 23.8}}, "structure": {"cell": {"a": 4.346, "c": 10.578}, "sites": [["Ca", "2g", 0, 0.5, 0.2474], ["Ni", "1a", 0, 0, 0], ["Ni", "2g", 0, 0.5, 0.6302], ["Rh", "1b", 0.5, 0.5, 0], ["Sn", "1c", 0.5, 0.5, 0.5], ["Sn", "1d", 0, 0, 0.5], ["Sn", "2g", 0, 0.5, 0.867]], "relaxed_in": "r²SCAN", "starting_structure": "a calculated one from the Alexandria database"}, "ground_state": {"method": "r²SCAN", "program": "our DFT code", "energy_above_hull_meV_per_atom": 37, "magnetic_order": "ferromagnetic", "kind_of_order_is_decided_in_this_method": false}, "notes_on_the_results": {"notes": ["The remaining notes are on the crystal's structure and ground state.", "The magnetic order is undecided, since the lowest states are too close to rank with confidence. DFT often gives a metal weak moments that the real one lacks, so this one's may not be real."]}, "run_times": {"this_property": ["Our DFT code, r²SCAN single point with Bader charges (10 atoms, 512 k-points, spin-polarised): 58 s on 16 vCPUs (AMD EPYC)."]}}